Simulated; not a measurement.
{"formula": "Ba2NiNpS5", "space_group": "Cmc2_1", "property": "band gap", "method": {"name": "HSE06, without phonons or spin–orbit coupling", "program": "dft", "known_error": "We have no test on such magnets, and in our tests on four magnetic dioxides of actinides HSE06 missed the measured gap by 0.3 eV on average."}, "notes": ["Whether the gap is direct is judged in the zone of the magnetic cell, which is twice as large as the crystal's primitive cell and folds its bands.", "HSE06 can open a false gap in a magnetic chalcogenide, pnictide or intermetallic compound of V, Cr, Fe, Co or Ni that is really a metal, or make a real gap far too wide: in one of our tests three times the measured one.", "Spin–orbit coupling, which is left out, splits a partly filled f shell, and may change this gap markedly.", "The remaining notes are on the crystal's structure and ground state.", "A partly filled 5f shell has several states in r²SCAN, and a calculation can end in one that is up to 0.1 eV per atom above the lowest, with another gap and another ranking of the magnetic orders.", "The ground state's moments on neptunium are the spins alone, without the orbital moments that spin–orbit coupling brings. The real moments on neptunium, and their order, may be quite different, or they may vanish.", "r²SCAN puts the filled 5f levels of neptunium too high and the empty ones too low, so the real gap may be much wider than r²SCAN's.", "r²SCAN+rVV10 can choose the wrong magnetic order, or give one to a crystal that really has none."], "caution": "The crystal's structure or ground state is in some doubt; see the notes after the results.", "values": {"band_gap_eV": 1.99, "gap_type": "direct", "least_direct_gap_eV": 1.99, "band_gap_with_spin_orbit_eV": null}, "structure": {"cell": {"a": 4.16, "b": 17.379, "c": 12.726}, "sites": [["Ba", "4a", 0, 0.1222, 0], ["Ba", "4a", 0, 0.1155, 0.3584], ["Ni", "4a", 0, 0.4436, 0.0978], ["Np", "4a", 0, 0.1933, 0.6884], ["S", "4a", 0, 0.039, 0.6705], ["S", "4a", 0, 0.3148, 0.0457], ["S", "4a", 0, 0.3025, 0.3279], ["S", "4a", 0, 0.3433, 0.6798], ["S", "4a", 0, 0.5004, 0.9394]], "relaxed_in": "r²SCAN+rVV10", "starting_structure": "a calculated one from the Alexandria database"}, "ground_state": {"method": "r²SCAN+rVV10", "program": "dft", "energy_above_hull_meV_per_atom": 27, "band_gap_eV": 0.61, "band_gap_with_spin_orbit_eV": 0.62, "magnetic_order": "antiferromagnetic"}, "notes_on_the_results": {"notes": ["HSE06 with spin–orbit coupling isn't set up here for magnets. The change that the coupling makes in r²SCAN+rVV10 would leave a gap of 1.99 eV, but what it does to this partly filled shell there needn't hold in HSE06.", "The remaining notes are on the crystal's structure and ground state.", "The ground state's band edges weren't searched for again with spin–orbit coupling, so its gap with that may be too wide."]}, "run_times": {"this_property": ["HSE06 single point with band energies, with its SCF unconverged, 2 runs (36 atoms, 6 k-points, bands at 6 k-points, spin-polarised): 4.2 to 8.2 min each on 32 vCPUs (Intel Xeon).", "PBEsol+U single point (36 atoms, 4 k-points, spin-polarised): 4.9 min on 16 vCPUs (Intel Xeon).", "PBEsol+U single point (36 atoms, 4 k-points, spin-polarised): 3.6 min on 4 vCPUs (Intel Xeon).", "PBEsol+U search for the lowest filling of the orbitals (36 atoms, 4 k-points, spin-polarised, light settings): 13 min on 4 vCPUs (Intel Xeon).", "HSE06 single point with band energies (36 atoms, 6 k-points, bands at 6 k-points, spin-polarised): 17 min on 32 vCPUs (Intel Xeon).", "Together these used 18 vCPU-hours."]}}